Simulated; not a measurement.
{"property": "XPS core-level shifts at a defect", "host": "diamond", "formula": "C", "space_group": "Fd-3m", "defect": "N on a site of C next to Sn on a site of C", "symbol": "N_C–Sn_C(-1)", "charge": -1, "series": ["Core-level shifts of N in diamond", "Core-level shifts of Sn in diamond", "Core-level shifts of the host's atoms around a guest on a site of C next to Sn on a site of C in diamond"], "method": "Every value is calculated by DFT, and not measured, in the plane-wave PAW program VASP 6.6.1. The cell has 216 sites, on a lattice from r²SCAN in our DFT code, with one mean-value k-point, a cutoff of 410 eV and the PAW files C, N and Sn_d. The start is the lowest state of this charge in an earlier search of many sites, shapes and spins, in r²SCAN and HSE06. Its relaxation is in the meta-GGA r²SCAN, as a closed shell. That state's bonds, charges and core levels are used to choose at most three atoms, within 5.5 Å of the defect. On that structure, r²SCAN, the screened hybrid HSE06 and the GGA PBEsol give each one's binding energy as the difference of two total energies (ΔSCF), without and with a whole core hole. Its electron leaves the cell, the valence electrons relax, and the atoms and the other core electrons are held. The hole has no spin, and there is no spin–orbit coupling. Such an energy holds a constant of the PAW file, so only its shift is given, from a reference in the same supercell. Our own code aligns each cell with the perfect one by its far atoms' core levels, and takes out the potential of a charged defect's images, as Kumagai and Oba's point charges (Phys. Rev. B 89, 195205) in the crystal's calculated static permittivity. The warm-ups start from neutral atoms' density, which in a charged cell draws a harmless warning from VASP's mixer (BRMIX).", "definitions": "A positive shift is to a higher binding energy. It's that between two peaks of one sample, with one Fermi level, in the limit of few defects. A defect that moves the Fermi level also moves all the peaks together, which isn't counted. A charged defect's own potential is counted, with no screening by free carriers or by a nearby defect of the other sign. The initial-state part is from the Kohn–Sham core level in the ground state, and the screening part is the rest, which is negative where the electrons screen the hole better than at the reference. The final state is the one that an SCF with a closed shell reached, and there are no satellites, widths or intensities. Few atoms lie beside a dilute defect, so a shift doesn't show that its peak could be seen. A small v is a vacancy.", "lab_check": "This method missed its lab check, whose mark was a mean miss of 25%. On 36 shifts of a host's atom with one or two known bonds changed, r²SCAN's mean miss was 0.63 eV, or 56% of the measured shifts' mean size (59% in HSE06 and 52% in PBEsol). Of the 34 that were measured at 0.3 eV or more, it gave 33 the right sign and 1 almost no shift, but it gave the smaller shift of Si–H in silicon the wrong sign. All are lines of O, C, Si, Ge or As, so no metal's line was checked, and none was measured at a lone defect in a bulk crystal. They are of the same bond at a surface, at an interface or in a film, where its strain, screening and charge differ. Our shift was too large in 13 of the 14 where our defect was charged (mostly O–H), and too small in 15 of the 22 where it was neutral. On 6 shifts between two forms of a guest, mostly in heavily doped or implanted samples, r²SCAN's mean miss was 2.55 eV (89%), with every sign right. Most of that miss is from two shifts in SiO₂ between forms of opposite charge, which it made about 2.5 times too large.", "known_error": "In our tests in r²SCAN, a cell about twice as large moved 35 shifts at 16 charged defects by a mean 0.02 eV (1.5% of their mean size) and at most 0.08, and 12 shifts at 6 neutral ones by a mean 0.04 eV (6%) and at most 0.15, at a deep defect in silicon. A cutoff of 600 eV with harder PAW files for the light elements moved 20 shifts by a mean 0.01 eV (0.7%). Like atoms' core levels in the perfect cells differ by up to 0.04 eV, and mostly by under 0.01, so a shift of under 0.1 eV means little. Searching 61 defects again, with three times the random moves, found a lower state at 7 of their 183 stable charges (4%).", "notes": ["With one k-point, atoms that should be alike beside a deep defect in silicon can differ in their places and shifts, and the most shifted of them is the one given. This host has shown the same error."], "lines": [{"line": "N 1s", "atom": "N1", "which": "the defect's own N", "neighbours_in_r²SCAN": "2 C at 1.35 Å and 1 Sn at 1.84 Å", "against": "the line of N_C(+1) in the same crystal", "shift_eV": {"r²SCAN": -7.19, "HSE06": -7.47, "PBEsol": -7.04}, "agreement_between_methods": "The three methods agree on the sign. They span 0.43 eV, or 6% of their mean size.", "parts_in_r²SCAN_eV": {"initial_state": -7.72, "screening": 0.53}, "alignment_and_images_included_in_r²SCAN_eV": -1.07, "reference_sites_in_r²SCAN": [{"neighbours": "4 C at 1.56 Å"}]}, {"line": "Sn 3d", "atom": "Sn2", "which": "the defect's own Sn", "neighbours_in_r²SCAN": "1 N at 1.84 Å and 8 C at 1.90 to 2.55 Å", "against": "the line of Sn_C(0) in the same crystal", "shift_eV": {"r²SCAN": -1.11, "HSE06": -1.12, "PBEsol": -1.09}, "agreement_between_methods": "The three methods agree on the sign. They span 0.03 eV, or 3% of their mean size.", "parts_in_r²SCAN_eV": {"initial_state": -1.16, "screening": 0.05}, "alignment_and_images_included_in_r²SCAN_eV": -0.63, "reference_sites_in_r²SCAN": [{"neighbours": "4 C at 1.88 Å"}]}, {"line": "C 1s", "atom": "C10", "which": "the C whose bonds the defect changes most, or one of several such, which is on or near a site of its own, 2.2 Å from the nearest part of the defect", "neighbours_in_r²SCAN": "3 C at 1.48 to 1.54 Å and 1 Sn at 2.32 Å", "against": "the line of C in the perfect crystal", "shift_eV": {"r²SCAN": -3.73, "HSE06": -3.86, "PBEsol": -3.56}, "agreement_between_methods": "The three methods agree on the sign. They span 0.30 eV, or 8% of their mean size.", "parts_in_r²SCAN_eV": {"initial_state": -3.31, "screening": -0.42}, "alignment_and_images_included_in_r²SCAN_eV": -0.42, "reference_sites_in_r²SCAN": [{"neighbours": "4 C at 1.54 Å"}]}], "structure_in_r²SCAN": {"shape": "One N lies 0.66 Å from a 4-fold site of C, with 2 C at 1.35 Å and 1 Sn at 1.84 Å. One Sn lies 0.31 Å from a 4-fold site of C, with 1 N at 1.84 Å and 8 C at 1.90 to 2.55 Å. Those two atoms are 1.84 Å apart.", "largest_force_eV_per_Å": 0.02, "triplet_above_the_closed_shell_at_this_structure_and_k_point_eV": 2.49, "nearest_and_most_shifted_atoms": {"columns": "atom, x, y and z (Å from the defect's middle), and initial-state shift (eV; C 1s, N 1s and Sn 3d) from its own site in the perfect crystal, or for one of the defect's own atoms from its reference", "rows": ["N1 -0.356 0.769 0.357 -7.72", "Sn2 0.357 -0.768 -0.356 -1.16", "C3 0.585 1.225 1.214 -0.22", "C4 -1.214 1.225 -0.584 -0.22", "C5 -0.513 -1.858 -1.643 -2.17", "C6 1.643 -1.858 0.513 -2.17", "C7 1.576 0.253 -1.576 -2.43", "C8 -2.146 1.984 0.300 -0.90", "C9 -0.299 1.984 2.146 -0.90", "C10 -1.273 -1.008 1.274 -3.31", "C11 -0.312 1.989 -1.525 -0.90", "C12 1.525 1.990 0.313 -0.90", "C13 -1.214 2.836 1.215 -0.62", "C14 0.598 2.843 -0.598 -0.67", "C15 -2.053 0.064 2.054 -0.89", "C16 0.614 -2.655 1.284 -0.75", "C17 -2.134 -1.753 0.334 -1.09", "C18 -0.334 -1.753 2.134 -1.09", "C19 -3.022 -2.611 1.200 -0.93", "C20 -1.200 -2.611 3.022 -0.94"]}, "references": {"N_C(+1)": "One N lies on a 4-fold site of C, with 4 C at 1.56 Å.", "Sn_C(0)": "One Sn lies on a 4-fold site of C, with 4 C at 1.88 Å."}, "primitive_cell_Å": ["0.0000 1.7799 -1.7799", "-1.7799 -1.7799 0.0000", "0.0000 1.7799 1.7799"], "supercell_matrix": [[-3, 0, 3], [-3, 0, -3], [-3, -6, -3]], "nearest_image_Å": 10.7}, "run_times": ["r²SCAN relaxation in VASP, with core levels and a triplet's single point, 3 runs (216 atoms): 276 to 354 s each on 16 vCPUs (AMD EPYC).", "r²SCAN relaxation of the perfect cell in VASP, with core levels and Bader charges (216 atoms): 156 s on 16 vCPUs (AMD EPYC).", "r²SCAN single point in VASP, and its Bader charges in critic2 (216 atoms): 141 s on 16 vCPUs (AMD EPYC).", "r²SCAN single points without a core hole and with each, in VASP, from a semilocal warm-up, 4 runs (216 atoms): 201 to 465 s each on 16 vCPUs (AMD EPYC).", "HSE06 single point without a core hole, in VASP, from a semilocal warm-up, 4 runs (216 atoms): 331 to 408 s each on 16 vCPUs (AMD EPYC).", "HSE06 single point with a core hole, in VASP, from a semilocal warm-up, 6 runs (216 atoms): 319 to 1,382 s each on 16 vCPUs (AMD EPYC).", "PBEsol single points without a core hole and with each, in VASP, from a semilocal warm-up, 4 runs (216 atoms): 156 to 228 s each on 16 vCPUs (AMD EPYC).", "PBEsol single point without a core hole, in VASP, from a semilocal warm-up (216 atoms): 80 s on 16 vCPUs (AMD EPYC)."]}